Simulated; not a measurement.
{"formula": "CaIrVO6", "space_group": "C2/c", "property": "magnetic ground state among collinear orders", "method": {"name": "r²SCAN", "program": "The DFT code, and the DFT code for spin–orbit coupling, in r²SCAN's locally collinear form", "known_error": "On insulators without a U in our tests, it told rightly whether a magnet has a net moment or is an antiferromagnet in 124 of 135, missed measured ordered moments by 0.4 μB on average, and gave an order to 9 of 22 that really have none. Its competing phases and elements may have used any of our builds. Put on one zero, their energies agreed within 0.13 meV per atom in nine of ten, but about one magnetic run in fifty ended in another state."}, "notes": ["The moments are spins alone, and a site's is that within a sphere whose radius is about 0.4 of its atom's shortest bond. That holds only a third to three quarters of a 4d or 5d ion's spin.", "A label such as O1 counts that element's sites, in the structure's order.", "The values with spin–orbit coupling rest on a further run, with no atom moved and the spins started along c. All the others leave it out.", "With spin–orbit coupling a gap in r²SCAN is usually too narrow, so it needn't be nearer the real one than the gap without.", "The magnetic orders were compared without spin–orbit coupling, which is strong on Ir, and can change which is lowest."], "caution": "Some of these results are doubtful; see the notes after them.", "values": {"magnetic_order": "antiferromagnetic", "kind_of_order_is_decided_in_this_method": true, "net_moment_μB_per_formula_unit": 0.0, "site_moments_μB": {"Ir": [0.72, -0.72], "V": [0.05, -0.05], "O1": [0.06, -0.06], "O2": [0.29, -0.29]}, "with_spin_orbit": {"sizes_of_spin_moments_μB": {"Ir": 0.69, "O": {"from": 0.0, "to": 0.28}}}, "without_it_on_the_same_k_points": {"sizes_of_spin_moments_μB": {"Ir": 0.73, "O": {"from": 0.0, "to": 0.29}}}, "list_of_orders_from_another_structure_or_filling": [{"order": "spins opposed in none of the Ir–Ir pairs at 4.97 Å and all at 5.92 Å", "energy_meV_per_magnetic_atom": -6.1}, {"order": "spins opposed in none of the Ir–Ir pairs at 4.97 Å and half at 5.92 Å", "energy_meV_per_magnetic_atom": -3.1}, {"order": "parallel spins", "energy_meV_per_magnetic_atom": 0}, {"order": "spins opposed in 2/3 of the Ir–Ir pairs at 4.97 Å and 2/3 at 5.92 Å", "energy_meV_per_magnetic_atom": 74}, {"order": "the ground state's order (spins opposed in 2/3 of the Ir–Ir pairs at 4.97 Å and half at 5.92 Å)", "energy_meV_per_magnetic_atom": 76}]}, "structure": {"cell": {"a": 4.964, "b": 8.633, "c": 10.358, "beta": 92.41}, "sites": [["Ca", "4a", 0, 0, 0], ["Ir", "4e", 0, 0.3394, 0.25], ["V", "4e", 0, 0.64, 0.25], ["O", "8f", 0.1285, 0.4931, 0.6339], ["O", "8f", 0.172, 0.1799, 0.6527], ["O", "8f", 0.1855, 0.1765, 0.153]], "relaxed_in": "r²SCAN", "starting_structure": "a calculated one from the Alexandria database"}, "ground_state": {"method": "r²SCAN", "program": "The DFT code, and the DFT code for spin–orbit coupling, in r²SCAN's locally collinear form", "energy_above_hull_meV_per_atom": 123}, "notes_on_the_results": {"notes": ["By their coarse meshes of k-points, the list's energies can be several meV off.", "The runs in the list of orders had another structure, spin state or filling of the orbitals than the ground state, so their energies don't measure the coupling of its spins.", "The crystal's relaxation began in space group P-31c with 18 atoms in the primitive cell, and didn't keep that symmetry.", "Spins are opposed in 2/3 of the Ir–Ir pairs at 4.97 Å and in none at 5.85 Å.", "This is the lowest state found from 13 collinear starts. The list's distances and energies, per Ir, are from rougher runs with fewer k-points, on one structure from earlier in the search, far from the final one. With the two compared states relaxed and with the full k-points, this state lies 11.0 meV per Ir below parallel spins. The order that is lowest in the list ends 54 meV per Ir above this one. It seems to lack the change of structure that this one has. So that difference may be no coupling of the spins, and the pattern of the opposed spins is in doubt. The list leaves out further states, from +78 up. In the list, the states at +74 and +76 are metals.", "This order ends lower than in the list, after a relaxation that strains the crystal by up to 2.3% and shifts atoms by up to 0.23 Å.", "Parallel spins gain 50 meV per Ir by a distortion that changes the crystal's symmetry, to which an opposed order led, and the comparison allows for that.", "Without a U, the gap in r²SCAN of a compound with moments on an open d shell can be several times too narrow.", "The two runs' gaps are 0.67 eV with the coupling and 0.84 eV without it, and the gap that is given adds that change to the ground state's own. The spins' common axis was held where it started, and another may be lower in energy.", "With spin–orbit coupling, Ir's spin density can point many ways within each atom, and r²SCAN has no unique form for that. The run with it takes the locally collinear form, which follows the spin's direction at each point. The gap and Ir's spin can depend strongly on that choice, and on the code. The projected form, which is the DFT code's default and takes only the spin along one axis, tends to give narrower gaps, and the multicollinear form wider ones. None is known to be the most accurate.", "The integral of the spin density's size, whatever its direction, is 1.99 μB per formula unit with the coupling and 2.08 without it."]}}